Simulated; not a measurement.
{"formula": "C4H14I6N2Pb", "space_group": "P2_1/c", "property": "Bader charges", "method": {"name": "r²SCAN+rVV10, with Bader's analysis of the density", "program": "our DFT code", "known_error": "In our tests on over 100 crystals, our DFT code's and VASP's mean charges of an element differed by 0.01 e in the median, and by about 0.3 e at most, in perchlorates, where our DFT code's match a calculation with all the electrons."}, "notes": ["Sites are numbered by element in the order of the structure's list, and are given only where an element's atoms differ by 0.05 e or more.", "A Bader charge is not an oxidation state: in a salt it's usually smaller, and in an alloy it also counts how the atoms share the space.", "Our own script averages the atoms' charges, and gives any maximum of the density on a bond between two like atoms of a non-metal or metalloid to those atoms.", "The values leave out spin–orbit coupling.", "The remaining notes are on the crystal's structure and ground state.", "Without spin–orbit coupling, the gap in r²SCAN+rVV10 of a halide of Tl or Pb is typically about 10% too narrow.", "With spin–orbit coupling a gap in r²SCAN+rVV10 is usually too narrow, so it needn't be nearer the real one than the gap without."], "caution": "The crystal's structure or ground state is in some doubt; see the notes after the results.", "structure": {"cell": {"a": 12.493, "b": 8.805, "c": 8.626, "beta": 97.93}, "sites": [["N", "4e", 0.2086, 0.0255, 0.6162], ["H", "4e", 0.1462, 0.5437, 0.0691], ["H", "4e", 0.1948, 0.1342, 0.5719], ["H", "4e", 0.2093, 0.0336, 0.7362], ["H", "4e", 0.2844, 0.7315, 0.6287], ["H", "4e", 0.3069, 0.5437, 0.951], ["H", "4e", 0.3554, 0.6643, 0.2895], ["H", "4e", 0.3744, 0.0569, 0.6139], ["Pb", "2a", 0, 0, 0], ["C", "4e", 0.3149, 0.5313, 0.078], ["C", "4e", 0.3431, 0.6788, 0.1628], ["I", "4e", 0.0557, 0.6981, 0.8155], ["I", "4e", 0.2484, 0.0932, 0.0279], ["I", "4e", 0.4941, 0.7375, 0.6033]], "relaxed_in": "r²SCAN+rVV10", "starting_structure": "a measured one from the Crystallography Open Database"}, "values": {"mean_charges_e": {"N": -1.12, "H": 0.24, "Pb": 1.01, "C": 0.04, "I": -0.39}, "charges_of_unlike_sites_e": {"H1": 0.46, "H2": 0.46, "H3": 0.46, "H4": 0.08, "H5": 0.07, "H6": 0.08, "H7": 0.09, "C1": 0.29, "C2": -0.2, "I1": -0.61, "I2": -0.61, "I3": 0.04}, "mean_basin_volumes_Å3": {"N": 13.1, "H": 5.2, "Pb": 26.5, "C": 9.2, "I": 50.7}}, "ground_state": {"method": "r²SCAN+rVV10", "program": "our DFT code", "energy_above_hull_meV_per_atom": 78, "magnetic_order": "none"}, "notes_on_the_results": {"notes": ["The remaining notes are on the crystal's structure and ground state.", "The ground state's band edges weren't searched for again with spin–orbit coupling, so its gap with that may be too wide."]}, "run_times": {"this_property": ["Our DFT code, r²SCAN+rVV10 single point with Bader charges (54 atoms, 48 k-points): 43 s on 16 vCPUs (AMD EPYC)."]}}